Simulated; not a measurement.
{"formula": "C8H10FeO4", "space_group": "P-1", "property": "magnetic ordering temperature, exchange couplings and magnons", "method": {"name": "r²SCAN+rVV10 fit to collinear orders' energies, with a classical Monte Carlo", "program": "The DFT code and UppASD 6.0.2", "known_error": "On insulators in our tests, it came within a quarter of the measured ordering temperature for 8 of 17, and was mostly too high."}, "notes": ["The couplings are from the energies of collinear orders, with the relaxed crystal held. 17 runs were made, in cells of up to 92 atoms. The k-meshes have 24 to 48 points.", "The Curie–Weiss temperature is much rougher than an ordering temperature, and can have the wrong sign where couplings compete.", "A coupling's neighbours are the number of such pairs that an atom of its first site has, on average.", "With the same couplings, quantum spins S would have mean-field and Curie–Weiss temperatures (S + 1)/S times as large as these classical ones.", "For Cr, Mn, Fe and Ni, r²SCAN's couplings are about 1.2 to 2.2 times too strong (judging by Alaei et al., arXiv:2504.15764). Classical spins order too low, which partly hides that in the temperature.", "The remaining notes are on the crystal's structure and ground state.", "Without a U, the gap in r²SCAN+rVV10 of a compound with moments on an open d shell can be several times too narrow.", "r²SCAN+rVV10 can choose the wrong magnetic order, or give one to a crystal that really has none."], "values": {"neel_temperature_K": null, "mean_field_temperature_K": null, "curie_weiss_temperature_K": 307, "model_keeps_the_order": true, "magnon_bandwidth_meV": null, "mean_spins_with_what_they_induce_μB": {"Fe": 4.0}, "chief_couplings": [{"pair": "Fe–Fe", "distance_Å": 2.68, "neighbours": 1, "spins": "parallel", "J_meV": 81.9}, {"pair": "Fe–Fe", "distance_Å": 3.38, "neighbours": 1, "spins": "opposed", "J_meV": -0.7}, {"pair": "Fe–Fe", "distance_Å": 5.14, "neighbours": 2, "spins": "opposed", "J_meV": -1.0}, {"pair": "Fe–Fe", "distance_Å": 5.63, "neighbours": 1, "spins": "opposed", "J_meV": -0.01}, {"pair": "Fe–Fe", "distance_Å": 6.46, "neighbours": 1, "spins": "parallel", "J_meV": 0.12}, {"pair": "Fe–Fe", "distance_Å": 6.53, "neighbours": 2, "spins": "parallel", "J_meV": 0.06}, {"pair": "Fe–Fe", "distance_Å": 7.41, "neighbours": 2, "spins": "opposed", "J_meV": 0.0}]}, "structure": {"cell": {"a": 5.142, "b": 6.534, "c": 13.069, "alpha": 99.48, "beta": 100.93, "gamma": 102.25}, "sites": [["Fe", "2i", 0.2398, 0.3941, 0.4548], ["H", "2i", 0.0436, 0.9938, 0.1456], ["H", "2i", 0.0859, 0.9759, 0.6744], ["H", "2i", 0.1294, 0.704, 0.7859], ["H", "2i", 0.1629, 0.9408, 0.9612], ["H", "2i", 0.1771, 0.3449, 0.78], ["H", "2i", 0.258, 0.339, 0.9721], ["H", "2i", 0.312, 0.8234, 0.2188], ["H", "2i", 0.4708, 0.8476, 0.8466], ["H", "2i", 0.4514, 0.7593, 0.0336], ["H", "2i", 0.4853, 0.5107, 0.1552], ["C", "2i", 0.1678, 0.0074, 0.8899], ["C", "2i", 0.2681, 0.8644, 0.81], ["C", "2i", 0.2884, 0.9605, 0.7111], ["C", "2i", 0.3452, 0.2371, 0.9201], ["C", "2i", 0.3727, 0.8069, 0.6323], ["C", "2i", 0.3756, 0.3291, 0.8218], ["C", "2i", 0.4826, 0.1843, 0.7432], ["C", "2i", 0.5036, 0.2871, 0.6487], ["O", "2i", 0.1847, 0.6561, 0.5667], ["O", "2i", 0.293, 0.2424, 0.5733], ["O", "2i", 0.2763, 0.5782, 0.3476], ["O", "2i", 0.3784, 0.1773, 0.3635]], "relaxed_in": "r²SCAN+rVV10", "starting_structure": "a measured one from the Crystallography Open Database"}, "ground_state": {"method": "r²SCAN+rVV10", "program": "dft", "energy_above_hull_meV_per_atom": 115, "magnetic_order": "antiferromagnetic"}, "notes_on_the_results": {"notes": ["They are fitted to E = −Σ J e·e over pairs of unit vectors, so a positive J favours parallel spins. There are 8 couplings, out to 11.7 Å, which take in those of longer bonds. Of the couplings, 1 is too small to tell from none, and taken as none. The fit has no separate term for one bond within that reach. The fit misses the energies by 0.00 meV per spin, where those energies span 84 meV per spin.", "All of one atom's couplings add up to: Fe +84.9 meV. In such a sum each counts as positive where it favours this order. In the model, parallel spins lie 2.8 meV per spin above this order, with the structure held.", "In the model this order is stable against every small turn, so no spiral, canting or other order lies lower.", "In a classical Monte Carlo (UppASD) it is disordered even at a twenty-fifth of the 329 K of mean field, so no ordering temperature or magnons are given. Its couplings of over a twentieth of the strongest join the spins only into small groups."]}, "run_times": {"this_property": ["r²SCAN+rVV10 single point, 17 runs (spin-polarised): from 21 s to 52 s (both of those: 46 atoms, 48 k-points) on 16 vCPUs (AMD EPYC), summing to 9.1 min.", "UppASD, classical Heisenberg Monte Carlo temperature scan with the model's ground state and spin waves (4 spins and 20 couplings per cell, supercells of some thousands of spins): 12 s on 16 vCPUs (AMD EPYC).", "Together these used 2.5 vCPU-hours."]}}